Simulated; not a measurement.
{"formula": "EuZnB5O10", "space_group": "P2_1/c", "property": "magnetic ordering temperature, exchange couplings and magnons", "method": {"name": "r²SCAN+U (U = 5.4 eV on Eu) linear response, with a classical Monte Carlo", "program": "The DFT code and UppASD 6.0.2", "known_error": "Our tests had too few crystals with such spins to give its error."}, "notes": ["These values belong to the calculated collinear order, which may well not be the real one, and another order would have others.", "The spins are turned slightly, with all the electrons free to relax, and the energy is mapped on E = −Σ J e·e over pairs of unit vectors, so a positive J favours parallel spins.", "The response is on a k-mesh of 36 points, with 692 empty bands and a smearing of 0.05 eV.", "The Curie–Weiss temperature is much rougher than an ordering temperature, and can have the wrong sign where couplings compete.", "With the same couplings, quantum spins S would have mean-field and Curie–Weiss temperatures (S + 1)/S times as large as these classical ones.", "The model leaves out the spins' dipolar energy, which matters where they order at a few kelvin.", "With a U the couplings and magnons may still be too strong. Classical spins order too low, which can hide that in the temperature.", "The remaining notes are on the crystal's structure and ground state.", "r²SCAN puts Eu's filled 4f levels too high, which narrows the gap of a compound of divalent Eu or closes it, and its volume can be 5% too small. It also binds trivalent Eu too weakly, by about 0.6 eV for each Eu atom beyond its usual error, in our test against measurement.", "Beside the open 4f shell of trivalent Ce, Eu or Yb, the gap in r²SCAN usually opens at the 4f levels, and was 4 to 8 times too narrow in our tests on five oxides.", "r²SCAN can choose the wrong magnetic order, or give one to a crystal that really has none."], "caution": "Some of these results are doubtful; see the notes after them.", "structure": {"cell": {"a": 8.659, "b": 7.607, "c": 12.462, "beta": 131.17}, "sites": [["Eu", "4e", 0.0489, 0.1835, 0.2384], ["Zn", "4e", 0.4832, 0.5883, 0.8749], ["B", "4e", 0.0905, 0.6738, 0.6063], ["B", "4e", 0.1519, 0.6002, 0.9976], ["B", "4e", 0.2751, 0.0304, 0.0542], ["B", "4e", 0.3452, 0.5766, 0.2604], ["B", "4e", 0.4805, 0.1875, 0.9139], ["O", "4e", 0.0248, 0.7273, 0.9824], ["O", "4e", 0.0887, 0.1043, 0.9174], ["O", "4e", 0.1157, 0.5506, 0.8794], ["O", "4e", 0.1988, 0.7092, 0.2314], ["O", "4e", 0.2365, 0.5302, 0.6483], ["O", "4e", 0.3124, 0.5348, 0.1293], ["O", "4e", 0.3175, 0.088, 0.8062], ["O", "4e", 0.3237, 0.6271, 0.5079], ["O", "4e", 0.4273, 0.1517, 0.4315], ["O", "4e", 0.4494, 0.1497, 0.1326]], "relaxed_in": "r²SCAN", "starting_structure": "a measured one from the Crystallography Open Database"}, "values": {"curie_temperature_K": null}, "ground_state": {"method": "r²SCAN", "program": "dft", "energy_above_hull_meV_per_atom": 0, "magnetic_order": "ferromagnetic", "kind_of_order_is_decided_in_this_method": false}, "notes_on_the_results": {"notes": ["None of the figures below is given as a value, since its Eu has the moment of the trivalent ion, whose real orbital moment cancels its spin, so that the real crystal may lack the model's spins on Eu.", "In this calculation it is an insulator. Its spins are Eu 6.00 μB, with what they induce around them.", "The chief couplings in meV, each with the first atom's number of such neighbours: Eu–Eu +0.11 (2 at 3.95 Å).", "All of one atom's couplings add up to: Eu +0.25 meV. The model fades them out between 7 and 14 Å, and each sum is of the faded ones, though the chief couplings are given whole.", "In the model this order is stable against every small turn, so no spiral, canting or other order lies lower.", "In a classical Monte Carlo (UppASD) it orders at 0.40 K, against 0.96 K in mean field. The Curie–Weiss temperature is +0.96 K for these classical spins.", "Magnons, by UppASD's linear spin-wave theory without anisotropy: their band is 0.16 meV wide, and the stiffness D of ħω = Dq² is 0.16 meV Å², the geometric mean of three principal values that run from 0.08 to 0.53. That is an exchange stiffness A of 0.00 pJ/m.", "In our tests this response put near neighbours' couplings up to about 4 meV too far in favour of the order that it started from. With couplings as weak as these, that can decide whether the order is stable, and raise its temperature and its magnons' energies and speeds.", "The remaining notes are on the crystal's structure and ground state.", "Its Eu has a moment of about 6 μB, which marks it as trivalent, or nearly so. The real trivalent ion has no moment in its ground state, since its orbital moment, which is left out here, cancels its spin. r²SCAN also puts its one empty majority-spin 4f level at or just above the Fermi level, which closes any real gap or makes it far too narrow.", "The magnetic order is undecided, since the lowest states are too close to rank with confidence."]}, "run_times": {"this_property": ["r²SCAN+U single point (68 atoms, 24 k-points, spin-polarised, light settings): 19 s on 16 vCPUs (AMD EPYC).", "r²SCAN+U single point with exchange couplings (68 atoms, 36 k-points, spin-polarised): 19 min on 32 vCPUs (AMD EPYC).", "UppASD, classical Heisenberg Monte Carlo temperature scan with the model's ground state and spin waves (4 spins and 140 couplings per cell, supercells of some thousands of spins): 22 s on 16 vCPUs (AMD EPYC).", "Together these used 10 vCPU-hours."]}}